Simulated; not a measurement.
{"formula": "Sr4Ag3Au", "space_group": "Pmm2", "property": "orbital make-up of the electronic states", "method": {"name": "r²SCAN, with Löwdin's projections of the states", "program": "our DFT code", "known_error": "In our tests on 61 crystals, our DFT code and VASP agreed within 0.05 eV on a centre and 1 point on a share nine times in ten, but another choice of orbitals often changes a share by 10 to 60% of itself, and typically moves a centre by 0.1 eV, or by 0.3 for an early metal's d and 0.7 for a metal's p."}, "notes": ["Our DFT code projects the states on free atoms' orbitals, made orthogonal by Löwdin's method, and our own script averages over energy, so counts and shares are approximate.", "A shell's centre is the mean energy of the middle 80% of its filled states, over all its element's atoms, and its marks are the means around their 10% and 90% points. Its count includes its share of the bonds, so a formally empty shell has one too.", "Energies are from the Fermi level, and states are counted down to −12 eV. A shell may have gaps between its marks, so its centre is a mean and needn't be a level. Weight in a distant band can pull a mark far out, and the centre too.", "Densities of states are of both spins, and are converged to about 5%, except beside narrow peaks and in dips. Those at the Fermi level are averaged over about 0.1 eV, so beside a steep edge they take in its tail.", "The rest of the states lies in shells that aren't named, such as most elements' outer s, or in no orbital, as between the atoms. Most metals' empty p shells aren't projected on, so their neighbours' counts and shares take in part of that weight.", "The empty d shell of Sr is projected on for the shares, and not for the counts.", "The d shell of Sr is wide enough to take in part of the neighbours' states, so its weight at the Fermi level can be too high.", "These states are calculated without spin–orbit coupling, which would split Au 5d."], "structure": {"cell": {"a": 4.402, "b": 4.756, "c": 11.859}, "sites": [["Sr", "1a", 0, 0, 0], ["Sr", "1b", 0, 0.5, 0.273], ["Sr", "1c", 0.5, 0, 0.4985], ["Sr", "1d", 0.5, 0.5, 0.7835], ["Ag", "1a", 0, 0, 0.7085], ["Ag", "1b", 0, 0.5, 0.5708], ["Ag", "1c", 0.5, 0, 0.208], ["Au", "1d", 0.5, 0.5, 0.0649]], "relaxed_in": "r²SCAN", "starting_structure": "a calculated one from the Open Quantum Materials Database"}, "values": {"filled_shells": {"Ag 4d": {"electrons_per_atom": 9.9, "centre_eV": -5.07, "lower_mark_eV": -5.6, "upper_mark_eV": -4.4}, "Au 5d": {"electrons_per_atom": 9.9, "centre_eV": -4.63, "lower_mark_eV": -5.4, "upper_mark_eV": -4.1}}, "states_at_the_fermi_level_per_eV_per_atom": 0.61, "mean_states_per_eV_per_atom_in_ranges_from_the_fermi_level": {"−1.5 to 0 eV": 0.33, "−0.3 to 0 eV": 0.52, "0 to 0.3 eV": 0.61, "0 to 1.5 eV": 0.84}, "shares_at_the_fermi_level_percent": {"Sr 4d": 59, "Ag 4d": 2, "Au 5d": 1, "the rest": 38}, "states_at_the_fermi_level_per_eV_per_atom_of_its_element": {"Sr 4d": 0.72, "Ag 4d": 0.029, "Au 5d": 0.042}}, "ground_state": {"method": "r²SCAN", "program": "our DFT code", "energy_above_hull_meV_per_atom": 1, "magnetic_order": "none"}, "notes_on_the_results": {"notes": ["Within 1.5 eV of the Fermi level the density of states, per eV and atom and averaged over about 0.1 eV, is highest (1.14) at +0.80 eV. Within 1.5 eV of the Fermi level it is lowest (0.11) at −1.35 eV."]}, "run_times": {"this_property": ["Our DFT code, r²SCAN single point with density of states, 2 runs (8 atoms, 192 k-points, 1,260-point k-mesh for the density of states): 46 to 52 s each on 16 vCPUs (AMD EPYC).", "Of these, the runs added for the analysis of the shells (methods run: r²SCAN) used 12 vCPU-minutes.", "Of these, the runs added for the analysis of the Fermi level (methods run: r²SCAN) used 14 vCPU-minutes.", "A calculation may also rest on runs that weren't added for it."]}}